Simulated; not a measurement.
{"formula": "BaLa2Mn3O9", "space_group": "P-3c1", "property": "relaxed structure and formation energy", "method": {"name": "r²SCAN+U (U = 1.7 eV on Mn)", "program": "dft", "known_error": "On oxides and halides with a U in our tests, it missed measured formation enthalpies by 0.03 eV per atom and volumes by 1% on average. Its competing phases and elements may have used any of our builds. Put on one zero, their energies agreed within 0.13 meV per atom in nine of ten, but about one magnetic run in fifty ended in another state."}, "notes": ["A learned potential took the relaxation's first steps, and DFT finished it. No distortion of lower symmetry was looked for, except any that an order of spins or orbitals brings, so the crystal may be unstable against one.", "The hull is built from a list of measured and predicted phases of these elements, in the same method. Most of those were relaxed by a learned potential and then loosely by DFT, which in a few left the potential's cell as it was.", "The energies of the metals with a U, and of O₂, F₂ and Cl₂, each have a shift that is fitted to measured formation enthalpies.", "The states at the Fermi level are averaged over about 0.1 eV.", "A label such as Mn1 counts that element's sites, in the structure's order.", "The formation energy is relative to bcc Ba, double hcp La, Mn's fitted energy and O₂'s fitted energy.", "Our list of phases has no other structure of this formula, so none was compared.", "The relaxed crystal is itself among the listed phases, one from the Materials Project.", "r²SCAN+U can choose the wrong magnetic order, or give one to a crystal that really has none."], "caution": "Some of these results are doubtful; see the notes after them.", "values": {"formation_energy_eV_per_atom": -2.857, "energy_above_hull_meV_per_atom": 3, "band_gap_eV": 0.0, "states_at_fermi_level_per_eV_per_atom": 0.06, "unenhanced_sommerfeld_coefficient_mJ_per_K2_per_mol_of_atoms": 0.15, "density_g_per_cm3": 6.68, "volume_Å3_per_atom": 12.0, "magnetic_order": "ferromagnetic", "kind_of_order_is_decided_in_this_method": false, "net_moment_μB_per_formula_unit": 11.0, "dimensions_of_bonding": 3, "is_polar": false, "nearest_neighbours_Å": {"Mn–O": 1.96, "La–O": 2.51, "Ba–O": 2.68}, "neighbours": {"Ba": "12 O (3 at 2.68, 6 at 2.86 and 3 at 2.88 Å) [BaO₁₂ cuboctahedron]", "La": "12 O at 2.51 to 3.04 Å [LaO₁₂ cuboctahedron]", "Mn1": "6 O at 1.96 Å [MnO₆ octahedron, angles 86 to 94°]", "Mn2": "6 O (3 at 1.96 and 3 at 2.00 Å) [MnO₆ octahedron, angles 87 to 95°]", "O1": "2 Mn at 1.96 Å (174° apart), 2 Ba at 2.68 and 2.88 Å and 2 La at 2.77 Å", "O2": "2 Mn at 1.96 and 2.00 Å (164° apart), 3 La (1 at 2.51, 1 at 2.69 and 1 at 3.04 Å) and 1 Ba at 2.86 Å"}, "shortest_distances_of_other_pairs_Å": {"La–Mn": 3.37, "Ba–Mn": 3.37, "Mn–Mn": 3.91, "La–La": 3.91, "Ba–La": 3.92}, "lowest_mixture_of_other_formulas": [{"formula": "BaLa3Mn4O12", "space_group": "R-3c", "share_of_atoms": 0.667, "formation_energy_eV_per_atom": -2.9, "structure_is_from": "the Materials Project"}, {"formula": "BaLaMn2O6", "space_group": "P4/mmm", "share_of_atoms": 0.333, "formation_energy_eV_per_atom": -2.78, "structure_is_from": "the Materials Project"}], "energy_above_that_mixture_meV_per_atom": 3}, "structure": {"cell": {"a": 5.554, "c": 13.479}, "sites": [["Ba", "2a", 0, 0, 0.25], ["La", "4d", "1/3", "2/3", 0.083], ["Mn", "2b", 0, 0, 0], ["Mn", "4d", "1/3", "2/3", 0.3329], ["O", "6f", 0.4821, 0, 0.25], ["O", "12g", 0.1225, 0.3401, 0.9226]], "relaxed_in": "r²SCAN+U (U = 1.7 eV on Mn)", "before_relaxation": {"source": "a calculated one from the Alexandria database", "space_group": "P-3c1", "cell": {"a": 5.634, "c": 13.608}, "sites": [["Ba", "2a", 0, 0, 0.25], ["La", "4d", "1/3", "2/3", 0.0822], ["Mn", "2b", 0, 0, 0], ["Mn", "4d", "1/3", "2/3", 0.333], ["O", "6f", 0.4773, 0, 0.25], ["O", "12g", 0.1114, 0.3415, 0.9231]]}}, "notes_on_the_results": {"notes": ["Through its 12 O, Ba shares faces with 6 La and 8 Mn, and corners with 6 Ba and 6 La. Through its 12 O, La shares faces with 3 Ba, 3 La and 8 Mn, and corners with 3 Ba and 9 La. Through its 6 O, Mn1 shares faces with 2 Ba and 6 La, and corners with 6 Mn (Mn–O–Mn 164°). Through its 6 O, Mn2 shares faces with 3 Ba and 5 La, and corners with 6 Mn (Mn–O–Mn 164 to 174°).", "The Mn ions lie on a symmetry axis and, by a rough count from the net moment, may have their d level partly filled, and no run started from a Jahn–Teller distortion that alternates from ion to ion. So r²SCAN+U could have missed a gap that needs such a distortion, or an order of the orbitals or charges.", "Occupations of the d shells' natural orbitals, out of 1 for each spin, with U = 1.7 eV on Mn: Mn1, majority 1.00, 0.99 × 2, 0.65 × 2 and minority 0.23 × 2, 0.10 × 2, 0.09; Mn2, majority 0.99 × 3, 0.70 × 2 and minority 0.20 × 2, 0.09 × 3.", "The electrons with a U may settle in several states, and this is the lowest that a search found in this cell.", "The crystal comes out as a metal with its U, which suits insulators: a U favours moments, and an order of charges or orbitals that would open a gap can be missed."]}, "run_times": {"relaxation_and_ground_state": ["The learned potential PET-OMat, first guess at the structure, which DFT may not use (30 atoms): 9 s on 4 vCPUs (AMD EPYC).", "r²SCAN+U single point, 12 runs (30 atoms, 36 k-points, spin-polarised): from 19 s to 73 s on 4 vCPUs, summing to 9.9 min.", "r²SCAN+U single point, 16 runs (spin-polarised): from 12 s (30 atoms, 72 k-points, light settings) to 2.6 min (120 atoms, 48 k-points, light settings) on 16 vCPUs, summing to 8.3 min.", "r²SCAN+U search for the lowest filling of the orbitals, 2 runs (30 atoms, 9 k-points, spin-polarised, light settings): 21 s to 4.0 min each on 4 vCPUs.", "r²SCAN+U relaxation, 4 runs (30 atoms, spin-polarised): from 39 s (81 k-points, 7 steps) to 90 s (144 k-points, 12 steps) on 16 vCPUs (AMD EPYC), summing to 3.8 min.", "r²SCAN+U single point with band energies, 2 runs (30 atoms, 243 k-points, spin-polarised): 29 s (bands at 19 k-points) and 46 s (bands at 69 k-points) on 16 vCPUs.", "Together these used 4.5 vCPU-hours."]}}